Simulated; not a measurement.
{"formula": "Sr2Pb", "space_group": "Pnma", "property": "Seebeck coefficient against doping and temperature", "of": {"carriers": "electrons"}, "method": {"name": "Boltzmann equation at a constant relaxation time, on HSE06's bands with spin–orbit coupling, as our own script fitted them to its levels and r²SCAN's", "program": "The DFT code and BoltzTraP2 26.3.1", "known_error": "In our tests on 16 doped crystals with gaps under 1 eV in r²SCAN, it missed 66 measured coefficients by 20 μV/K in the median, and nine in ten by under 70."}, "notes": ["BoltzTraP2 interpolated the bands from 97 k-points that symmetry leaves distinct, and misses further points near the edges by about 6 meV.", "The undoped values hang on the gap, and the coefficient above all on the assumption that electrons and holes have the same relaxation time. At 300 K they hold only for a perfect crystal, since a real one's defects can outnumber so few carriers.", "Each mass is that of one parabolic band with as many electrons and the same conductivity or Seebeck coefficient. Those are of the electrons alone, and count the undoped crystal's own among them.", "The values without an axis are for grains of all orientations side by side.", "While one sign of carrier conducts, the coefficient depends on how the relaxation time changes with energy, and not on its length. The second set of values has scattering in proportion to the density of states, which in doped crystals missed measurements by more, nearly always falling short, and sometimes had the wrong sign.", "Doping only moves the Fermi level in the static crystal's bands, which is crude at 10²¹ per cm³. Phonon drag and polarons are left out, and whether the crystal can be so doped or so heated isn't calculated.", "The remaining notes are on the crystal's structure and ground state.", "The ground state's two gaps alone don't show whether spin–orbit coupling has inverted the bands.", "Without spin–orbit coupling, the gap in r²SCAN of a compound of Pb, Bi or Po can be far wider than the real one, as it is in PbTe and Bi₂Te₃.", "With spin–orbit coupling a gap in r²SCAN is usually too narrow, unless the bands are inverted, so it needn't be nearer the real one than the gap without."], "caution": "Some of these results are doubtful; see the notes after them.", "structure": {"cell": {"a": 8.518, "b": 5.429, "c": 10.152}, "sites": [["Sr", "4c", 0.0198, 0.25, 0.1797], ["Sr", "4c", 0.1548, 0.25, 0.575], ["Pb", "4c", 0.2517, 0.25, 0.895]], "relaxed_in": "r²SCAN", "starting_structure": "a measured one from the Crystallography Open Database"}, "values": {"net_doping_per_cm3": [1e+18, 1e+19, 1e+20, 1e+21], "seebeck_coefficient_microvolt_per_K": {"300 K": [-100, -60, -72, null], "600 K": [-133, -134, -133, null], "900 K": [-137, -181, -184, null]}, "seebeck_coefficient_with_scattering_by_density_of_states_microvolt_per_K": {"300 K": [-62, 83, 28, null], "600 K": [-86, 28, 99, null], "900 K": [-66, -30, 83, null]}, "seebeck_coefficient_by_axis_microvolt_per_K": {"a": {"300 K": [-96, -42, -61, null], "600 K": [-79, -100, -115, null], "900 K": [-28, -100, -159, null]}, "b": {"300 K": [-105, -85, -73, null], "600 K": [-192, -171, -140, null], "900 K": [-236, -246, -196, null]}, "c": {"300 K": [-100, -51, -81, null], "600 K": [-164, -131, -140, null], "900 K": [-205, -213, -192, null]}}, "conductivity_over_relaxation_time_1e18_per_ohm_m_s": {"300 K": [0.72, 2.8, 10, null], "600 K": [0.79, 2.3, 9.4, null], "900 K": [1.6, 2.1, 8.1, null]}, "conductivity_over_relaxation_time_by_axis_1e18_per_ohm_m_s": {"a": {"300 K": [1.0, 3.3, 8.6, null], "600 K": [1.1, 2.6, 8.0, null], "900 K": [2.1, 2.4, 7.1, null]}, "b": {"300 K": [0.57, 3.1, 14, null], "600 K": [0.69, 2.5, 13, null], "900 K": [1.5, 2.3, 11, null]}, "c": {"300 K": [0.56, 2.1, 7.7, null], "600 K": [0.58, 1.7, 7.1, null], "900 K": [1.1, 1.5, 6.2, null]}}, "undoped_seebeck_coefficient_microvolt_per_K": {"300 K": -146, "600 K": -111, "900 K": -129}, "undoped_seebeck_coefficient_with_scattering_by_density_of_states_microvolt_per_K": {"300 K": -255, "600 K": -113, "900 K": -70}, "undoped_seebeck_coefficient_by_axis_microvolt_per_K": {"a": {"300 K": -51, "600 K": -36, "900 K": -18}, "b": {"300 K": -246, "600 K": -192, "900 K": -233}, "c": {"300 K": -274, "600 K": -173, "900 K": -203}}, "undoped_conductivity_over_relaxation_time_1e18_per_ohm_m_s": {"300 K": 0.074, "600 K": 0.63, "900 K": 1.5}, "undoped_conductivity_over_relaxation_time_by_axis_1e18_per_ohm_m_s": {"a": {"300 K": 0.12, "600 K": 0.94, "900 K": 2.0}, "b": {"300 K": 0.052, "600 K": 0.51, "900 K": 1.5}, "c": {"300 K": 0.049, "600 K": 0.44, "900 K": 1.0}}, "undoped_carriers_of_each_sign_per_cm3": {"300 K": 8.5e+16, "600 K": 1.2e+18, "900 K": 7.6e+18}, "fermi_level_above_the_conduction_band_bottom_eV": {"300 K": [0.07, 0.24, 0.39, null], "600 K": [0.06, 0.18, 0.35, null], "900 K": [0.07, 0.11, 0.29, null]}, "conductivity_mass_in_electron_masses": {"300 K": [0.039, 0.1, 0.27, null], "600 K": [0.068, 0.12, 0.3, null], "900 K": [0.18, 0.2, 0.35, null]}, "seebeck_mass_in_electron_masses": {"300 K": [0.036, 0.094, 0.53, null], "600 K": [0.058, 0.12, 0.55, null], "900 K": [0.19, 0.24, 0.61, null]}, "highest_power_factor_over_relaxation_time_1e10_W_per_m_K2_s": {"300 K": 8.4, "600 K": 27, "900 K": 46}, "doping_at_that_power_factor_per_cm3": {"300 K": 3e+20, "600 K": 5e+20, "900 K": 6e+20}, "seebeck_coefficient_at_that_power_factor_microvolt_per_K": {"300 K": -59, "600 K": -96, "900 K": -120}, "with_a_coefficient_of_at_least_100_microvolt_per_K": {"highest_power_factor_over_relaxation_time_1e10_W_per_m_K2_s": {"300 K": 0.82, "600 K": 27}, "doping_at_that_power_factor_per_cm3": {"300 K": 5e+17, "600 K": 4e+20}, "seebeck_coefficient_at_that_power_factor_microvolt_per_K": {"300 K": -143, "600 K": -101}}, "gap_of_these_bands_eV": 0.12}, "ground_state": {"method": "r²SCAN", "program": "dft", "energy_above_hull_meV_per_atom": 0, "magnetic_order": "none"}, "notes_on_the_results": {"notes": ["The bands are r²SCAN's, corrected by a fit to HSE06's own levels at 48 k-points. Near the edges the fit misses a point that is left out of it by about 18 meV, on average.", "The bands have a gap of 0.12 eV, against a gap of 0.26 eV in r²SCAN with spin–orbit coupling. A narrow gap or an overlap can change much with the method, and these results with it. HSE06 was made self-consistent on a thin k-mesh, which can widen a narrow gap by about 0.05 eV.", "Within 0.3 eV of their bottom, the conduction bands have minima at Γ (one valley) and at a point near k = (0.04, 0, 0) (2 valleys, 0.22 eV higher). Here k is in the reciprocal axes of the conventional cell. Valleys with a barrier of under 15 meV between them count as one.", "The undoped crystal's own electrons and holes change the coefficient by 10 μV/K or more up to 10¹⁸ per cm³ at 600 K and up to 10¹⁹ at 900 K, and the second set's often at heavier doping and lower temperature too. Those values hang on the gap, and on giving electrons and holes the same relaxation time.", "A null Seebeck coefficient at one doping is where the Fermi level would lie over 0.5 eV beyond the gap, which wasn't calculated.", "The highest power factor is sought among the dopings of 10¹⁷ to 10²¹ per cm³ that give the coefficient the carriers' own sign, and leave the Fermi level within 0.5 eV of the gap. At 600 K it is still rising at one of those limits. At 300 and 600 K its coefficient is under 100 μV/K in size, so the carriers' own conduction of heat would leave a poor thermoelectric."]}, "run_times": {"this_property": ["r²SCAN+SOC single point with band energies, 7 runs (12 atoms, 54 k-points): from 16 s (bands at 6 k-points) to 45 s (bands at 69 k-points) on 16 vCPUs, summing to 3.5 min.", "Gaussian-process model of a hybrid's correction to the bands, 4 runs: 1 to 2 s each on 4 vCPUs (Intel Xeon), summing to 7 s.", "HSE06+SOC single point with band energies, 4 runs (12 atoms, 12 k-points, light settings): from 62 s to 64 s (both of those: bands at 9 k-points) on 32 vCPUs (AMD EPYC), summing to 4.2 min.", "BoltzTraP2, band interpolation and Boltzmann transport (12 atoms, 12 bands, 97 irreducible k-points): 5 s on 4 vCPUs (Intel Xeon).", "BoltzTraP2, band interpolation and search for valleys (12 atoms, 12 bands, 97 irreducible k-points): 3 s on 4 vCPUs (Intel Xeon).", "Together these used 3.2 vCPU-hours."]}}